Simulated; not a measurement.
{"series": "Ions by the loss of Me from SiMe₃₋ₙBrₙ, in the gas", "what_changes": "the number of Me ligands that Br replaces, n", "about": "These values are gathered from the members' own records, and the series may have further members that aren't given here. A pair of members is compared in the methods that have both. The methods disagree on it if two put it in opposite orders, each by more than any stated margin, and it's otherwise too close to tell if one is within that margin. Signs are counted likewise. A percentage is null where the mean size is within the margin. Agreement between methods doesn't show that they're right.", "quantities": [{"quantity": "the threshold at 0 K of dissociative attachment, with the electron on what is lost, in eV", "methods_and_checks": ["A threshold is the least energy that an electron has to bring for the parts at rest, with no barrier or resonance calculated, and a negative one means that the step gives out energy. Single points in PySCF, in a triple-zeta basis with diffuse functions (quadruple zeta for CCSD(T)), on ωB97X-D3(BJ) structures, with a shared spin–orbit shift and, unless the value is vertical, zero-point energy. A member may never have been made. Each ion has the lowest form that any start reached. Other isomers weren't searched for, and may lie lower. Thresholds of attachment aren't checked against measurements."], "members": [{"member": "e⁻ + SiMe3 → SiMe2 + CH3⁻", "ωB97M-V": 2.52, "PBE0-D3(BJ)": 2.91, "r²SCAN-D4": 2.93, "B2GP-PLYP-D3(BJ)": 2.73, "CCSD(T)": 2.59}, {"member": "e⁻ + SiMe2Br → SiMeBr + CH3⁻", "ωB97M-V": 2.23, "PBE0-D3(BJ)": 2.6, "r²SCAN-D4": 2.63, "B2GP-PLYP-D3(BJ)": 2.45, "CCSD(T)": 2.3}, {"member": "e⁻ + SiMeBr2 → SiBr2 + CH3⁻", "ωB97M-V": 1.89, "PBE0-D3(BJ)": 2.25, "r²SCAN-D4": 2.25, "B2GP-PLYP-D3(BJ)": 2.09, "CCSD(T)": 1.96}], "agreement": {"margin": 0.05, "all methods": {"on_each_member's_sign": {"agree": 3, "disagree": 0}, "on_each_pair's_order": {"agree": 3, "disagree": 0}}, "PBE0-D3(BJ) against ωB97M-V": {"on_each_member's_sign": {"agree": 3, "disagree": 0}, "on_each_pair's_order": {"agree": 3, "disagree": 0}, "mean_difference": 0.373, "mean_absolute_difference_as_percent_of_the_mean_size": 16.9, "mean_absolute_difference_in_changes_between_members_as_percent_of_their_mean_size": 4.8}, "r²SCAN-D4 against ωB97M-V": {"on_each_member's_sign": {"agree": 3, "disagree": 0}, "on_each_pair's_order": {"agree": 3, "disagree": 0}, "mean_difference": 0.39, "mean_absolute_difference_as_percent_of_the_mean_size": 17.6, "mean_absolute_difference_in_changes_between_members_as_percent_of_their_mean_size": 7.9}, "B2GP-PLYP-D3(BJ) against ωB97M-V": {"on_each_member's_sign": {"agree": 3, "disagree": 0}, "on_each_pair's_order": {"agree": 3, "disagree": 0}, "mean_difference": 0.21, "mean_absolute_difference_as_percent_of_the_mean_size": 9.5, "mean_absolute_difference_in_changes_between_members_as_percent_of_their_mean_size": 3.2}, "CCSD(T) against ωB97M-V": {"on_each_member's_sign": {"agree": 3, "disagree": 0}, "on_each_pair's_order": {"agree": 3, "disagree": 0}, "mean_difference": 0.07, "mean_absolute_difference_as_percent_of_the_mean_size": 3.2, "mean_absolute_difference_in_changes_between_members_as_percent_of_their_mean_size": 0.0}}}, {"quantity": "the threshold at 0 K of dissociative ionisation, in eV", "methods_and_checks": ["A threshold is the least energy that an electron has to bring for the parts at rest, with no barrier or resonance calculated, and a negative one means that the step gives out energy. Single points in PySCF, in a triple-zeta basis with diffuse functions (quadruple zeta for CCSD(T)), on ωB97X-D3(BJ) structures, with a shared spin–orbit shift and, unless the value is vertical, zero-point energy. A member may never have been made. Each ion has the lowest form that any start reached. Other isomers weren't searched for, and may lie lower. The check that follows covers only the members that are marked as within it. On 16 measured thresholds of dissociative ionisation (of halomethanes, three hydrides and three carbonyls), ωB97M-V is off by a mean of 0.25 eV (2.1%), which passes the limit of 3% that was set beforehand, as do its trends."], "members": [{"member": "e⁻ + SiMe3 → SiMe2⁺ + CH3 + 2 e⁻", "ωB97M-V": 10.32, "PBE0-D3(BJ)": 10.4, "r²SCAN-D4": 10.28, "B2GP-PLYP-D3(BJ)": 10.32, "CCSD(T)": 10.49}, {"member": "e⁻ + SiMe2Br → SiMeBr⁺ + CH3 + 2 e⁻", "ωB97M-V": 10.76, "PBE0-D3(BJ)": 10.83, "r²SCAN-D4": 10.69, "B2GP-PLYP-D3(BJ)": 10.75, "CCSD(T)": 10.88}, {"member": "e⁻ + SiMeBr2 → SiBr2⁺ + CH3 + 2 e⁻", "ωB97M-V": 11.22, "PBE0-D3(BJ)": 11.28, "r²SCAN-D4": 11.12, "B2GP-PLYP-D3(BJ)": 11.19, "CCSD(T)": 11.28}], "agreement": {"margin": 0.05, "all methods": {"on_each_member's_sign": {"agree": 3, "disagree": 0}, "on_each_pair's_order": {"agree": 3, "disagree": 0}}, "PBE0-D3(BJ) against ωB97M-V": {"on_each_member's_sign": {"agree": 3, "disagree": 0}, "on_each_pair's_order": {"agree": 3, "disagree": 0}, "mean_difference": 0.07, "mean_absolute_difference_as_percent_of_the_mean_size": 0.7, "mean_absolute_difference_in_changes_between_members_as_percent_of_their_mean_size": 2.2}, "r²SCAN-D4 against ωB97M-V": {"on_each_member's_sign": {"agree": 3, "disagree": 0}, "on_each_pair's_order": {"agree": 3, "disagree": 0}, "mean_difference": -0.07, "mean_absolute_difference_as_percent_of_the_mean_size": 0.7, "mean_absolute_difference_in_changes_between_members_as_percent_of_their_mean_size": 6.7}, "B2GP-PLYP-D3(BJ) against ωB97M-V": {"on_each_member's_sign": {"agree": 3, "disagree": 0}, "on_each_pair's_order": {"agree": 3, "disagree": 0}, "mean_difference": -0.0133, "mean_absolute_difference_as_percent_of_the_mean_size": 0.1, "mean_absolute_difference_in_changes_between_members_as_percent_of_their_mean_size": 3.3}, "CCSD(T) against ωB97M-V": {"on_each_member's_sign": {"agree": 3, "disagree": 0}, "on_each_pair's_order": {"agree": 3, "disagree": 0}, "mean_difference": 0.117, "mean_absolute_difference_as_percent_of_the_mean_size": 1.1, "mean_absolute_difference_in_changes_between_members_as_percent_of_their_mean_size": 12.2}}}, {"quantity": "the threshold at 0 K of dissociative attachment, with the electron on what remains, in eV", "methods_and_checks": ["A threshold is the least energy that an electron has to bring for the parts at rest, with no barrier or resonance calculated, and a negative one means that the step gives out energy. Single points in PySCF, in a triple-zeta basis with diffuse functions (quadruple zeta for CCSD(T)), on ωB97X-D3(BJ) structures, with a shared spin–orbit shift and, unless the value is vertical, zero-point energy. A member may never have been made. Each ion has the lowest form that any start reached. Other isomers weren't searched for, and may lie lower. Thresholds of attachment aren't checked against measurements."], "members": [{"member": "e⁻ + SiMe3 → SiMe2⁻ + CH3", "ωB97M-V": 2.25, "PBE0-D3(BJ)": 2.28, "r²SCAN-D4": 2.14, "B2GP-PLYP-D3(BJ)": 2.27, "CCSD(T)": 2.2}, {"member": "e⁻ + SiMe2Br → SiMeBr⁻ + CH3", "ωB97M-V": 1.41, "PBE0-D3(BJ)": 1.45, "r²SCAN-D4": 1.33, "B2GP-PLYP-D3(BJ)": 1.43, "CCSD(T)": 1.36}, {"member": "e⁻ + SiMeBr2 → SiBr2⁻ + CH3", "ωB97M-V": 0.6, "PBE0-D3(BJ)": 0.63, "r²SCAN-D4": 0.54, "B2GP-PLYP-D3(BJ)": 0.62, "CCSD(T)": 0.57}], "agreement": {"margin": 0.05, "all methods": {"on_each_member's_sign": {"agree": 3, "disagree": 0}, "on_each_pair's_order": {"agree": 3, "disagree": 0}}, "PBE0-D3(BJ) against ωB97M-V": {"on_each_member's_sign": {"agree": 3, "disagree": 0}, "on_each_pair's_order": {"agree": 3, "disagree": 0}, "mean_difference": 0.0333, "mean_absolute_difference_as_percent_of_the_mean_size": 2.3, "mean_absolute_difference_in_changes_between_members_as_percent_of_their_mean_size": 0.6}, "r²SCAN-D4 against ωB97M-V": {"on_each_member's_sign": {"agree": 3, "disagree": 0}, "on_each_pair's_order": {"agree": 3, "disagree": 0}, "mean_difference": -0.0833, "mean_absolute_difference_as_percent_of_the_mean_size": 5.9, "mean_absolute_difference_in_changes_between_members_as_percent_of_their_mean_size": 3.0}, "B2GP-PLYP-D3(BJ) against ωB97M-V": {"on_each_member's_sign": {"agree": 3, "disagree": 0}, "on_each_pair's_order": {"agree": 3, "disagree": 0}, "mean_difference": 0.02, "mean_absolute_difference_as_percent_of_the_mean_size": 1.4, "mean_absolute_difference_in_changes_between_members_as_percent_of_their_mean_size": 0.0}, "CCSD(T) against ωB97M-V": {"on_each_member's_sign": {"agree": 3, "disagree": 0}, "on_each_pair's_order": {"agree": 3, "disagree": 0}, "mean_difference": -0.0433, "mean_absolute_difference_as_percent_of_the_mean_size": 3.1, "mean_absolute_difference_in_changes_between_members_as_percent_of_their_mean_size": 1.2}}}]}